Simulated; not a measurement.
{"formula": "NaSr2InBr6", "space_group": "R3", "property": "band gap", "method": {"name": "HSE06, without phonons or spin–orbit coupling, but for the values that name the coupling", "program": "dft"}, "notes": ["Coordinates of k are in the reciprocal axes of the conventional cell."], "values": {"band_gap_eV": 4.1, "gap_type": "direct", "valence_top_at": "zone-boundary point k = (0, 0, 1.5)", "conduction_bottom_at": "zone-boundary point k = (0, 0, 1.5)", "least_direct_gap_eV": 4.1, "band_gap_with_spin_orbit_eV": 4.06}, "structure": {"cell": {"a": 7.782, "c": 20.381}, "sites": [["Na", "3a", 0, 0, 0], ["Sr", "3a", 0, 0, 0.2005], ["Sr", "3a", 0, 0, 0.6912], ["In", "3a", 0, 0, 0.4864], ["Br", "9b", 0.016, 0.354, 0.2677], ["Br", "9b", 0.0634, 0.7036, 0.7659]], "relaxed_in": "r²SCAN+rVV10", "starting_structure": "a calculated one from the Alexandria database"}, "ground_state": {"method": "r²SCAN+rVV10", "program": "dft", "energy_above_hull_meV_per_atom": 67, "band_gap_eV": 3.57, "magnetic_order": "none"}, "notes_on_the_results": {"notes": ["The gap with spin–orbit coupling is HSE06's, less the 0.04 eV that the coupling takes from the gap in r²SCAN on this structure."], "on_the_method": {"known_error": "In our tests on ten ionic halides to which it gave 4 to 6 eV, HSE06 was 1.1 to 2.6 eV narrower than the measured band gap."}}, "run_times": {"this_property": ["HSE06 single point with band energies (10 atoms, 16 k-points, bands at 2 k-points): 30 s on 16 vCPUs (Intel Xeon).", "r²SCAN single point, 2 runs (10 atoms): 9 s (3×3×3 k-mesh) and 19 s (5×5×5 k-mesh) on 4 vCPUs (Intel Xeon).", "r²SCAN single point with band energies, 2 runs (10 atoms, 3×3×3 k-mesh): 9 s (bands at 5 k-points) and 34 s (bands at 54 k-points) on 4 vCPUs (Intel Xeon).", "r²SCAN+SOC single point with band energies (10 atoms, 3×3×3 k-mesh, with a search for the band edges over many further k-points): 44 s on 16 vCPUs (Intel Xeon).", "Together these used 24 vCPU-minutes.", "Of these, the runs added for a study of the band edges with spin–orbit coupling (methods run: r²SCAN, r²SCAN+SOC) used 16 vCPU-minutes.", "A calculation may also rest on runs that weren't added for it."]}}